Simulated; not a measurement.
{"material": "amorphous Si₃₆Mg₂₅La₂₄Al₁₅ oxynitride with 8% N", "family": "silicate glasses and oxynitrides", "design": {"base": "Si", "second": "Al", "second_percent": 15, "third": "La", "third_percent": 24, "fourth": "Mg", "fourth_percent": 25, "nitrogen": 8}, "nominal_atomic_percent": {"Al": 6.01, "La": 9.62, "Mg": 10.02, "N": 4.79, "O": 55.13, "Si": 14.43}, "method": "One cell of this glass, which learned potentials quenched from the melt and DFT then relaxed. One cell's values scatter about the glass's. Springs kept the hot anions from pairing. So fast a quench leaves more disorder than a real glass has, and the composition may really crystallise or unmix. VASP then calculated the cells in r²SCAN+rVV10 at one k-point, without spin. A cell counts as relaxed if no force is over 0.15 eV/Å. A learned potential proposes how the ions follow a strain or a field, and directions in which it slides are pinned. That can leave one cell's modulus a fifth too high. The moduli are Voigt's averages, an upper bound. Neighbours are counted within 1.32 times the cation's usual distance to its three nearest anions, and their means are over the cations. The mean bond length averages each kind of bond's median. The formation energy is from the elements' crystals and molecules, whose runs had their own cutoff and k-meshes, with no correction. The electrons' responses are plain r²SCAN's. The spectrum is of independent electrons on a finer mesh, with the empty bands raised by HSE06's shift. Tauc's line is fitted where α is 30,000 to 200,000 per cm, and no gap is given where it ends well below the cells' lowest transitions. The index is at 633 nm, from ε∞ in a finite field, with that spectrum's dispersion.", "check_against_measurements": {"summary": "Against measurements on dense films and bulk glasses of oxides and oxynitrides, this method's mean error, and its root-mean-square error in a change, were: density 1% low and 5% (45 cases); Young's modulus 18% low and 21% (29 cases); index 1% high and 3% (34 cases); dielectric constant κ 3% low and 37% (76 cases); Tauc gap 13% low and 23% (31 cases, and 1 with no value). Over amorphous materials of all sorts, they were 1% high and 2% for 50 bond lengths, and 1% high and 13% for 53 coordination numbers. No formation energy or thermal conductivity was compared.", "properties": {"density": {"bar": "met", "least_change_taken_as_resolved": "12%"}, "Young's modulus": {"bar": "missed, with an error in a change of 21% (23% among films), against a bar of 11% and 64% for predicting no change", "least_change_taken_as_resolved": "26%"}, "refractive index": {"bar": "missed, with an error in a change of 4.1% among films, against a bar of 3.5% and 19% for predicting no change", "least_change_taken_as_resolved": "7%"}, "dielectric constant κ": {"bar": "missed, with an error in a change of 37% (45% among films), against a bar of 15% and 90% for predicting no change", "least_change_taken_as_resolved": "45%"}, "Tauc gap": {"bar": "missed, with an error in a change of 23%, against a bar of 9% and 39% for predicting no change", "least_change_taken_as_resolved": "26%"}, "mean bond length": {"bar": "missed, with an error in a change of 2.7% among films, against a bar of 2% and 22% for predicting no change", "least_change_taken_as_resolved": "4%"}, "mean coordination number": {"bar": "missed, with an error in a change of 13% (15% among films), against a bar of 10% and 69% for predicting no change", "least_change_taken_as_resolved": "17%"}}}, "atoms_in_the_cell": {"Al": 6, "La": 9, "Mg": 10, "N": 5, "O": 53, "Si": 14}, "density_g_per_cm3": 3.942, "youngs_modulus_gpa": 106.129, "mean_coordination": 4.949, "mean_bond_length_angstrom": 2.035, "formation_energy_ev_per_atom": -3.067, "bulk_modulus_gpa": 83.774, "shear_modulus_gpa": 41.172, "failures": [], "structure_from_the_learned_potential": {"cubic_cell_side_angstrom": 10.798, "positions_angstrom": {"Al": [[6.251, 7.034, 6.509], [7.004, 7.809, 3.582], [3.072, 3.594, 5.924], [2.182, 1.871, 1.661], [0.969, 0.775, 9.955], [8.037, 8.291, 8.628]], "La": [[9.859, 7.119, 1.776], [5.208, 7.848, 10.785], [7.17, 1.104, 8.176], [3.789, 6.885, 3.356], [10.219, 8.976, 6.123], [9.989, 3.604, 10.38], [9.089, 5.509, 4.836], [4.638, 10.529, 2.603], [10.452, 1.884, 6.485]], "Mg": [[5.999, 2.674, 5.143], [2.122, 1.023, 4.735], [0.245, 10.567, 2.078], [2.107, 3.28, 9.006], [7.363, 9.806, 5.561], [7.275, 1.996, 0.677], [4.457, 4.669, 0.525], [2.444, 9.433, 6.401], [1.029, 4.061, 3.787], [6.914, 4.741, 2.139]], "N": [[7.781, 4.228, 9.108], [1.23, 7.77, 10.459], [5.124, 1.095, 9.403], [9.105, 10.07, 1.408], [10.471, 10.222, 9.676]], "O": [[3.486, 3.304, 10.309], [6.645, 0.396, 1.534], [8.586, 1.266, 10.241], [8.459, 3.205, 1.687], [7.786, 9.672, 9.701], [4.818, 6.488, 7.315], [6.249, 5.551, 0.347], [4.397, 4.025, 4.821], [2.146, 6.517, 7.325], [8.529, 1.086, 3.335], [1.594, 10.386, 0.523], [3.322, 8.659, 1.577], [6.063, 0.526, 5.896], [2.676, 3.317, 2.702], [1.233, 8.953, 7.858], [2.95, 6.041, 1.039], [2.214, 5.282, 4.978], [10.037, 3.093, 4.002], [5.668, 7.996, 2.284], [7.366, 5.666, 6.656], [0.845, 2.026, 0.529], [8.77, 0.068, 6.563], [9.212, 3.886, 6.795], [0.387, 2.255, 8.761], [1.663, 0.801, 2.924], [1.179, 4.961, 9.974], [1.572, 2.822, 5.389], [7.802, 6.346, 2.885], [8.519, 8.06, 4.705], [0.939, 10.719, 5.795], [4.914, 4.705, 2.481], [6.75, 3.048, 6.905], [0.809, 8.652, 2.227], [0.046, 6.683, 5.829], [3.216, 4.244, 7.581], [9.761, 7.952, 8.542], [3.727, 1.257, 1.009], [4.033, 10.334, 7.369], [2.493, 0.824, 9.063], [2.325, 7.897, 5.128], [5.79, 7.418, 4.851], [7.095, 9.732, 3.544], [3.481, 6.182, 9.487], [4.03, 9.402, 9.758], [7.429, 3.527, 3.965], [4.957, 2.029, 3.427], [7.126, 8.494, 7.125], [3.866, 1.936, 6.193], [7.147, 7.004, 9.376], [5.705, 2.973, 0.538], [8.9, 5.713, 0.152], [3.68, 10.484, 4.887], [10.736, 5.573, 3.036]], "Si": [[7.738, 4.247, 7.422], [1.825, 8.855, 0.96], [9.009, 10.465, 10.515], [4.465, 0.465, 6.08], [8.663, 2.724, 3.253], [7.88, 10.651, 2.432], [3.493, 5.847, 7.876], [3.887, 10.798, 8.995], [4.539, 2.107, 10.625], [0.327, 8.699, 9.154], [4.233, 3.464, 3.284], [7.517, 5.572, 10.091], [2.08, 6.212, 10.459], [1.639, 6.573, 5.784]]}}, "structure_relaxed_by_dft": {"cubic_cell_side_angstrom": 10.771, "positions_angstrom": {"Al": [[6.22, 7.015, 6.493], [6.983, 7.799, 3.562], [3.067, 3.595, 5.913], [2.187, 1.886, 1.64], [0.952, 0.76, 9.924], [8.011, 8.262, 8.587]], "La": [[9.855, 7.109, 1.779], [5.237, 7.875, 10.749], [7.16, 1.09, 8.151], [3.764, 6.867, 3.338], [10.204, 8.95, 6.102], [9.969, 3.61, 10.326], [9.051, 5.495, 4.821], [4.62, 10.505, 2.605], [10.427, 1.884, 6.452]], "Mg": [[5.997, 2.663, 5.127], [2.122, 1.015, 4.716], [0.255, 10.558, 2.073], [2.118, 3.212, 8.978], [7.347, 9.784, 5.54], [7.262, 2.002, 0.658], [4.439, 4.68, 0.524], [2.449, 9.41, 6.383], [1.027, 4.04, 3.779], [6.897, 4.738, 2.137]], "N": [[7.737, 4.201, 9.096], [1.226, 7.744, 10.44], [5.113, 1.108, 9.375], [9.083, 10.028, 1.403], [10.434, 10.178, 9.643]], "O": [[3.462, 3.3, 10.31], [6.621, 0.391, 1.501], [8.564, 1.253, 10.201], [8.46, 3.198, 1.668], [7.746, 9.62, 9.687], [4.791, 6.482, 7.304], [6.227, 5.557, 0.353], [4.401, 4.024, 4.822], [2.12, 6.475, 7.344], [8.497, 1.081, 3.32], [1.594, 10.368, 0.507], [3.326, 8.638, 1.568], [6.056, 0.524, 5.87], [2.68, 3.321, 2.69], [1.249, 8.926, 7.843], [2.908, 6.014, 1.078], [2.213, 5.247, 4.991], [10.008, 3.088, 4.008], [5.659, 7.988, 2.269], [7.338, 5.653, 6.641], [0.836, 2.026, 0.516], [8.748, 0.068, 6.551], [9.207, 3.898, 6.791], [0.36, 2.236, 8.722], [1.676, 0.812, 2.905], [1.17, 4.937, 9.954], [1.572, 2.806, 5.376], [7.791, 6.34, 2.874], [8.505, 8.062, 4.681], [0.935, 10.684, 5.764], [4.906, 4.715, 2.482], [6.76, 3.021, 6.878], [0.823, 8.645, 2.234], [0.037, 6.65, 5.818], [3.225, 4.218, 7.58], [9.733, 7.918, 8.501], [3.726, 1.246, 1.006], [4.029, 10.307, 7.357], [2.477, 0.853, 9.026], [2.322, 7.863, 5.133], [5.773, 7.398, 4.831], [7.058, 9.715, 3.532], [3.485, 6.152, 9.5], [3.984, 9.392, 9.749], [7.407, 3.532, 3.943], [4.95, 2.022, 3.424], [7.087, 8.482, 7.1], [3.855, 1.933, 6.183], [7.12, 6.975, 9.323], [5.694, 2.987, 0.557], [8.875, 5.72, 0.145], [3.671, 10.445, 4.876], [10.713, 5.548, 3.029]], "Si": [[7.723, 4.237, 7.411], [1.831, 8.838, 0.949], [8.98, 10.421, 10.482], [4.46, 0.464, 6.065], [8.642, 2.719, 3.238], [7.85, 10.619, 2.413], [3.483, 5.82, 7.886], [3.872, 0.016, 8.976], [4.536, 2.112, 10.609], [0.328, 8.663, 9.128], [4.233, 3.467, 3.281], [7.486, 5.556, 10.061], [2.067, 6.186, 10.453], [1.633, 6.54, 5.795]]}}, "run_times": ["melt and quench on the learned potential PET-MAD-S 1.6 (with VASP's single points, to correct its pressure), 6 runs (97 to 102 atoms): 5,806 to 7,554 s each on 4 vCPUs (AMD EPYC).", "r²SCAN+rVV10 relaxation in VASP, 6 runs (97 to 102 atoms): 272 to 1,803 s each on 16 vCPUs (AMD EPYC, Intel Xeon).", "r²SCAN response to a field in VASP, 4 runs (100 to 102 atoms): 1,334 to 2,084 s each on 16 vCPUs (AMD EPYC, Intel Xeon).", "r²SCAN+rVV10 force constants in VASP, 4 runs (100 to 102 atoms): 662 to 1,043 s each on 16 vCPUs (AMD EPYC, Intel Xeon).", "r²SCAN+rVV10 elastic constants in VASP, 6 runs (97 to 102 atoms): 820 to 1,444 s each on 16 vCPUs (AMD EPYC, Intel Xeon).", "HSE06 levels in VASP, 4 runs (100 to 102 atoms): 109 to 336 s each on 16 vCPUs (AMD EPYC, Intel Xeon).", "r²SCAN optical spectrum in VASP, 4 runs (100 to 102 atoms): 424 to 919 s each on 16 vCPUs (AMD EPYC, Intel Xeon)."]}